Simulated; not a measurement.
{"formula": "SbSBr", "space_group": "Pnma", "property": "the gap in a hybrid whose share of exact exchange follows the crystal's screening", "method": {"name": "a dielectric-dependent hybrid, starting from the crystal as relaxed in r²SCAN+rVV10", "program": "dft", "run_in": "DD-r²SCANH with spin–orbit coupling", "in_general": "DD-r²SCANH is r²SCAN with a share 1/ε∞ of exact exchange at every range. Elements beyond Ni bring spin–orbit coupling, except beside some lanthanides. Zero-point motion, narrowing wide gaps by up to 1 eV, is omitted. Allowing for both, over 39 solids (Riemelmoser et al., 2026, Nat. Commun. 17, 8323) its mean error was 0.1 eV for gaps under 4.5 eV and 0.4 above. HSE06 rivals it only below 2 eV. The DFT code gives the permittivity and the levels, and our own scripts find the band edges among them.", "caveats": ["This hybrid has no fitted number, but its authors chose r²SCAN as its base by agreement with measured band gaps, and this crystal may have been among those compared."]}, "caution": "Some of these results are doubtful; see the notes after them.", "values": {"band_gap_by_DD-r²SCANH_in_eV": 2.55, "excess_of_the_least_direct_gap_over_the_band_gap_by_DD-r²SCANH_in_eV": 0.15, "electronic_permittivity_by_r²SCAN": 7.51}, "structure": {"cell": {"a": 8.332, "b": 3.948, "c": 9.774}, "sites": [["Sb", "4c", 0.1199, 0.25, 0.1331], ["S", "4c", 0.339, 0.25, 0.4531], ["Br", "4c", 0.0129, 0.25, 0.6762]], "relaxed_in": "r²SCAN+rVV10", "starting_structure": "a measured one from the Crystallography Open Database"}, "notes_on_the_results": {"notes": ["The DFT code calculated the crystal as relaxed in r²SCAN+rVV10, with no atom moved, in the dielectric-dependent hybrid DD-r²SCANH, which here is r²SCAN with 13.3% exact exchange at every range.", "That share is the inverse of the electronic permittivity, which by perturbation theory in r²SCAN is 7.51, the mean of the principal values 5.77, 7.12 and 9.66. One share is a rough description of screening that differs so much by direction.", "Band gap in DD-r²SCANH, with spin–orbit coupling: 2.55 eV, indirect, from a point near k = (0, 0.22, 0) to a point near k = (0.25, 0, 0.33). The least direct gap is 2.70 eV, at a point near k = (0.21, 0, 0.37). Without the coupling the band gap is 2.64 eV. The change that the coupling makes was found on a coarser k-mesh. Here k is in the reciprocal axes of the conventional cell."]}, "run_times": {"this_calculation": ["r²SCAN DFPT permittivity and Born charges with their ground state (12 atoms, 60 k-points, further k-points of its own for the field's response): 17 s on 16 vCPUs (Intel Xeon).", "r²SCAN-based global hybrid single point with band energies, 2 runs (12 atoms): 58 s (12 k-points, bands at 6 k-points) and 69 s (32 k-points, bands at 4 k-points) on 16 vCPUs (Intel Xeon).", "r²SCAN+SOC single point with band energies (12 atoms, 20 k-points, with a search for the band edges over many further k-points): 13 s on 16 vCPUs (Intel Xeon).", "r²SCAN-based global hybrid+SOC single point with band energies (12 atoms, 12 k-points, bands at 4 k-points): 7.0 min on 16 vCPUs (Intel Xeon).", "Together these used 2.6 vCPU-hours."]}}